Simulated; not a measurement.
{"film": "hydrogenated amorphous silicon carbonitride (SiCN:H) with 39% H", "gas": "H₂", "bond": "Si–CH₃", "reaction": "Si–CH₃ + H₂ → Si–H + CH₄", "method": "Plane-wave PAW DFT in VASP 6.6.1, at Γ, in fixed periodic cells with one molecule and no spin. The learned potential PET-MAD, with D3(BJ), proposed paths from each bond's roomiest sides, chose the bonds that DFT repeats, and chose the optimiser's steps. r²SCAN+rVV10 converged every minimum and saddle on its own forces at 400 eV, and relaxed down both sides of each saddle. Vibrations, and the energies that an outcome or a doubt quotes, are also at those settings. The other energies are single points at those structures, at 600 eV and with harder PAW datasets for most non-metals, in r²SCAN+rVV10, r²SCAN, rev-vdW-DF2 and PBE0-D3(BJ), of which the last three may prefer other structures. The top and the products were also tried as a triplet and with opposed spins, in r²SCAN+rVV10.", "cells": "The film is modelled by 5 periodic cells, with no surface, which were chosen from 12 for a low energy and a wide gap. Each was built from chosen groups, with no dangling bond, by Wooten, Winer and Weaire's bond switching on our own rough springs, at a chosen 1.9 g/cm³, so its chemistry is assumed, and a deposited film has more defects. The learned potential PET-MAD-S 1.6 then relaxed each, with or without a brief anneal, and kept whichever of 50 or more local disturbances lowered it, and r²SCAN+rVV10 relaxed it to zero stress. This record uses 5 of them, with their atoms relaxed again in VASP.", "atoms_in_a_cell": {"Si": 36, "N": 22, "C": 28, "H": 54}, "check_against_measurements": "These reactions missed our check against the literature, which is thin, and covers only H₂O and H₂ at Si–O, Ge–O, Si–Si and Si–N. With zero-point energies, r²SCAN+rVV10's lowest energies of reaction were 0.5 to 1.6 eV under four measured enthalpies, in silica, a sodium silicate and amorphous silicon, with one sign right. That mean error of 1.1 eV, or 530% of their size, misses both our first mark of 35% and the looser 0.3 eV that replaced it. Looking afterwards, we found each measured value between our lowest and typical ones, so these quickly made cells' most strained bonds are probably weaker than those that such measurements see. Only two of three measured orders were right, as H₂ came out harder to free from silicon than from its nitride. Two barriers met their mark of 25% on average, which says little: H₂'s release from silicon was 36% too high, and SiO₂'s typical barrier for H₂O matched a value that a model only extrapolates from the growth of cracks.", "known_errors": "In 14 such reactions of small molecules, all four functionals put the top too low against CCSD(T), by 0.16 to 0.23 eV on average (12 to 18%). So their agreement doesn't bound the error, and a rate may be 10³ to 10⁴ times too high at 25 °C, though tunnelling would raise the true one. Their energies of reaction were 0.03 to 0.05 eV off (4 to 8%). At 26 bonds in films, none of them a sulphide or selenide, our second DFT code agreed in r²SCAN+rVV10 to about 0.01 eV (1 to 2%). So did a 2×2×2 mesh, but for In₂O₃ and silicon's Si–Si, where it was 0.05 to 0.08 eV higher (3 to 13%). The search can miss the molecule's lowest pose near a bond, which leaves a barrier too low. The rest is by the learned potential. In a cell twice as wide, tops moved by 0.05 eV on average (3%) and products by 0.08 eV (13%), mostly down. The choice of random bonds leaves a typical value unsure by about 0.2 eV (11% of a top, and 27% of an energy of reaction), and a lowest value depends on these cells' few most strained bonds. In eight cases of silicon's compounds with no metal, a search with twice the effort moved no lowest or median top or energy of reaction by over 0.07 eV (7% of their mean size).", "definitions": "The molecule H–Y splits across one of the film's bonds M–X, to give M–Y and X–H. Here M is Si, X is C, and Y is the molecule's other H. Energies over the free gas include the strain of making room in a cell of fixed volume, which a surface would spare, and which can outweigh the bonds' own energies in a dense film or for a large molecule. The molecule reacts alone, inside the film. A second molecule, a surface, a charge or a radical can lower the barrier greatly. Other reactions, as where H goes to an atom that isn't bonded to M, weren't searched, and may be easier or end lower. These products too may lie lower once they have moved further apart. The top is the path's highest saddle, and the barrier counts from the lowest minimum found before it, which is usually the intact molecule near the bond or bound to M. Its way through the film to that minimum isn't included, and may be the slower step. The potential also proposed other forms of the molecule and of the products near the path's two ends, and the ways between those and the path weren't followed. The energy of reaction is that of the products' lowest form found, with the molecule that leaves taken to the gas. Where the film relaxed lower once the gas was taken away, energies count from that. Rates are for one bond, by harmonic transition-state theory, with no tunnelling or back reaction. Only the molecule, M, X and X's own H vibrate, none more softly than 60 cm⁻¹. A prefactor goes with the barrier as given, and so holds the zero-point term. The rate at 1 bar is the rate once there times the chance that a molecule is there, in equilibrium with an ideal gas, and free energies have each gas at 1 bar. The film needn't last at these temperatures.", "search": "The cells have 20 such bonds. The potential searched 20 at random. At the random ones it found a saddle at 20. Those counts aren't DFT's.", "summary_eV": {"the lowest top over the free gas": {"r²SCAN+rVV10": 2.56, "r²SCAN": 2.66, "rev-vdW-DF2": 2.5, "PBE0-D3(BJ)": 2.56}, "the barrier at the bond with the lowest top": {"r²SCAN+rVV10": 2.65, "r²SCAN": 2.66, "rev-vdW-DF2": 2.6, "PBE0-D3(BJ)": 2.68}, "the lowest energy of reaction": {"r²SCAN+rVV10": -0.62, "r²SCAN": -0.83, "rev-vdW-DF2": -0.63, "PBE0-D3(BJ)": -0.56}, "a typical top over the free gas": {"r²SCAN+rVV10": 2.81, "r²SCAN": 2.9, "rev-vdW-DF2": 2.79, "PBE0-D3(BJ)": 2.8, "note": "It's over 3 bonds."}, "a typical barrier": {"r²SCAN+rVV10": 2.93, "r²SCAN": 2.93, "rev-vdW-DF2": 2.92, "PBE0-D3(BJ)": 2.94, "note": "It's over 3 bonds."}, "a typical energy of reaction": {"r²SCAN+rVV10": -0.21, "r²SCAN": -0.38, "rev-vdW-DF2": -0.19, "PBE0-D3(BJ)": -0.21, "note": "It's over 3 bonds."}}, "methods_agree_on": {"the sign of the lowest energy of reaction": true, "the sign of a typical energy of reaction": true, "the order of the bonds' tops": true, "the order of their energies of reaction": true}, "bonds": [{"cell": 1, "atoms_M_and_X": [11, 84], "chosen_for": "a low top", "outcome": "The path has one saddle.", "over_the_free_gas_and_the_bare_film_eV": {"before the top": {"r²SCAN+rVV10": -0.09, "r²SCAN": -0.03, "rev-vdW-DF2": -0.13, "PBE0-D3(BJ)": -0.12}, "top": {"r²SCAN+rVV10": 2.57, "r²SCAN": 2.67, "rev-vdW-DF2": 2.54, "PBE0-D3(BJ)": 2.57}, "products": {"r²SCAN+rVV10": -0.08, "r²SCAN": -0.24, "rev-vdW-DF2": -0.06, "PBE0-D3(BJ)": -0.11}}, "barrier_eV": {"r²SCAN+rVV10": 2.66, "r²SCAN": 2.7, "rev-vdW-DF2": 2.66, "PBE0-D3(BJ)": 2.69}, "r²SCAN+rVV10": {"zero-point_energies_to_add_eV": {"before the top": 0.02, "top": 0.14, "products": 0.18}, "top's_imaginary_wavenumber_with_the_rest_of_the_film_held_per_cm": 1211, "bare_film": {"M's_neighbours_Å": "N 1.71, N 1.77, N 1.78, C 1.86", "X's_neighbours_Å": "H 1.10, H 1.10, H 1.10, Si 1.86", "angles_at_X_from_M_degrees": [109, 112, 113], "distances_Å": {"M–X": 1.86}, "Bader_charges": {"M": 3.03, "X": -0.72}, "gap_at_Γ_eV": {"r²SCAN+rVV10": 3.94, "PBE0-D3(BJ)": 5.49}}, "before the top": {"distances_Å": {"M–X": 1.87, "M–Y": 4.95, "Y–H": 0.75, "X–H": 3.97}, "Bader_charges": {"M": 3.03, "X": -0.72, "Y": 0.0, "H": 0.0}, "Y's_neighbours_Å": "H 0.75", "gap_at_Γ_eV": {"r²SCAN+rVV10": 4.0, "PBE0-D3(BJ)": 5.57}}, "top": {"distances_Å": {"M–X": 2.16, "M–Y": 1.64, "Y–H": 1.14, "X–H": 1.36}, "Bader_charges": {"M": 3.01, "X": -0.47, "Y": -0.51, "H": 0.12}, "other_bonds_changed": {"made": {"Si(M)–H(H)": 1}}, "gap_at_Γ_eV": {"r²SCAN+rVV10": 3.91, "PBE0-D3(BJ)": 5.46}}, "products": {"distances_Å": {"M–Y": 1.48}, "Bader_charges": {"M": 3.0, "Y": -0.68}, "Y's_neighbours_Å": "Si 1.48", "gap_at_Γ_eV": {"r²SCAN+rVV10": 3.99, "PBE0-D3(BJ)": 5.52}}, "atoms_about_M_at_the_top_Å": "Si(M) 0.00 0.00 0.00; H(H) 0.37 1.26 0.94; H(Y) 1.05 0.38 1.20; N -1.24 -0.21 -1.22; N -0.78 -1.04 1.20; N 1.42 0.14 -1.17; C(X) -0.61 2.04 0.41; H -1.78 -1.08 1.00; H -1.18 0.54 -1.91; H -1.63 1.83 0.73; H -0.59 2.42 -0.61; Si 2.32 -1.35 -1.08; H -0.18 2.81 1.06; N 3.22 -1.21 0.41; H 1.68 2.76 -1.32; N 3.41 1.54 0.26; Si 2.82 -1.82 1.97; H 2.27 2.08 2.76; N 2.70 -0.50 3.17", "rates": {"25 °C": {"log10_prefactor_per_s": 8.4, "log10_rate_once_there_per_s": -36.6, "log10_rate_at_1_bar_per_s": -37.9, "its_range_over_the_methods": [-39.7, -37.5], "free_energy_of_reaction_eV": -0.02}, "400 °C": {"log10_prefactor_per_s": 8.6, "log10_rate_once_there_per_s": -11.3, "log10_rate_at_1_bar_per_s": -13.0, "its_range_over_the_methods": [-13.8, -12.8], "free_energy_of_reaction_eV": -0.07}, "900 °C": {"log10_prefactor_per_s": 8.5, "log10_rate_once_there_per_s": -3.0, "log10_rate_at_1_bar_per_s": -4.6, "its_range_over_the_methods": [-5.1, -4.5], "free_energy_of_reaction_eV": -0.08}}}}, {"cell": 2, "atoms_M_and_X": [26, 84], "chosen_for": "being typical", "outcome": "The path has one saddle.", "over_the_free_gas_and_the_bare_film_eV": {"before the top": {"r²SCAN+rVV10": -0.13, "r²SCAN": -0.05, "rev-vdW-DF2": -0.15, "PBE0-D3(BJ)": -0.16}, "top": {"r²SCAN+rVV10": 2.7, "r²SCAN": 2.79, "rev-vdW-DF2": 2.7, "PBE0-D3(BJ)": 2.66}, "products": {"r²SCAN+rVV10": -0.24, "r²SCAN": -0.4, "rev-vdW-DF2": -0.22, "PBE0-D3(BJ)": -0.25}}, "barrier_eV": {"r²SCAN+rVV10": 2.83, "r²SCAN": 2.84, "rev-vdW-DF2": 2.84, "PBE0-D3(BJ)": 2.82}, "r²SCAN+rVV10": {"zero-point_energies_to_add_eV": {"before the top": 0.05, "top": 0.12, "products": 0.17}, "top's_imaginary_wavenumber_with_the_rest_of_the_film_held_per_cm": 1296, "bare_film": {"M's_neighbours_Å": "H 1.49, C 1.87, C 1.87, C 1.92", "X's_neighbours_Å": "H 1.09, H 1.09, H 1.10, Si 1.87", "angles_at_X_from_M_degrees": [105, 113, 114], "distances_Å": {"M–X": 1.87}, "Bader_charges": {"M": 2.74, "X": -0.72}, "gap_at_Γ_eV": {"r²SCAN+rVV10": 3.89, "PBE0-D3(BJ)": 5.46}}, "before the top": {"distances_Å": {"M–X": 1.87, "M–Y": 4.81, "Y–H": 0.75, "X–H": 4.11}, "Bader_charges": {"M": 2.74, "X": -0.74, "Y": -0.02, "H": 0.01}, "Y's_neighbours_Å": "H 0.75", "gap_at_Γ_eV": {"r²SCAN+rVV10": 3.92, "PBE0-D3(BJ)": 5.49}}, "top": {"distances_Å": {"M–X": 2.18, "M–Y": 1.75, "Y–H": 1.1, "X–H": 1.37}, "Bader_charges": {"M": 2.78, "X": -0.48, "Y": -0.5, "H": 0.09}, "other_bonds_changed": {"made": {"Si(M)–H(H)": 1}}, "gap_at_Γ_eV": {"r²SCAN+rVV10": 3.89, "PBE0-D3(BJ)": 5.45}}, "products": {"distances_Å": {"M–Y": 1.49}, "Bader_charges": {"M": 2.7, "Y": -0.66}, "Y's_neighbours_Å": "Si 1.49", "gap_at_Γ_eV": {"r²SCAN+rVV10": 3.9, "PBE0-D3(BJ)": 5.46}}, "atoms_about_M_at_the_top_Å": "Si(M) 0.00 0.00 0.00; H -1.24 -0.54 0.65; H(H) 1.49 -0.38 0.59; H(Y) 1.70 0.32 -0.22; C 0.01 -0.70 -1.73; C -0.23 1.87 0.05; C(X) 0.95 -1.26 1.50; H 0.13 -1.79 -1.72; H 0.52 -2.19 1.13; H 0.41 -0.88 2.37; Si -1.93 2.08 -0.81; Si 1.42 0.06 -2.64; H 1.99 -1.44 1.79; Si 1.03 2.75 -1.17; H 3.19 0.96 0.83; H 2.75 -0.30 -2.06; N 1.21 1.82 -2.68; H 1.43 1.36 2.94; N 3.01 1.54 1.65; N 2.69 2.98 -0.65", "rates": {"25 °C": {"log10_prefactor_per_s": 10.0, "log10_rate_once_there_per_s": -37.8, "log10_rate_at_1_bar_per_s": -39.8, "its_range_over_the_methods": [-41.4, -39.2], "free_energy_of_reaction_eV": -0.18}, "400 °C": {"log10_prefactor_per_s": 10.0, "log10_rate_once_there_per_s": -11.2, "log10_rate_at_1_bar_per_s": -13.9, "its_range_over_the_methods": [-14.6, -13.7], "free_energy_of_reaction_eV": -0.24}, "900 °C": {"log10_prefactor_per_s": 9.8, "log10_rate_once_there_per_s": -2.3, "log10_rate_at_1_bar_per_s": -5.1, "its_range_over_the_methods": [-5.5, -5.0], "free_energy_of_reaction_eV": -0.26}}}}, {"cell": 3, "atoms_M_and_X": [3, 86], "chosen_for": "low products", "outcome": "The path has one saddle. The barrier counts from another minimum of the molecule's, which lies 0.14 eV under the path's start.", "over_the_free_gas_and_the_bare_film_eV": {"before the top": {"r²SCAN+rVV10": -0.05, "r²SCAN": 0.04, "rev-vdW-DF2": -0.04, "PBE0-D3(BJ)": -0.08}, "top": {"r²SCAN+rVV10": 2.78, "r²SCAN": 2.88, "rev-vdW-DF2": 2.77, "PBE0-D3(BJ)": 2.75}, "products": {"r²SCAN+rVV10": -0.62, "r²SCAN": -0.83, "rev-vdW-DF2": -0.63, "PBE0-D3(BJ)": -0.56}}, "barrier_eV": {"r²SCAN+rVV10": 2.83, "r²SCAN": 2.85, "rev-vdW-DF2": 2.8, "PBE0-D3(BJ)": 2.84}, "r²SCAN+rVV10": {"zero-point_energies_to_add_eV": {"before the top": 0.06, "top": 0.15, "products": 0.15}, "top's_imaginary_wavenumber_with_the_rest_of_the_film_held_per_cm": 1190, "bare_film": {"M's_neighbours_Å": "N 1.71, N 1.77, C 1.85, C 1.86", "X's_neighbours_Å": "H 1.09, H 1.09, H 1.10, Si 1.85", "angles_at_X_from_M_degrees": [108, 110, 114], "distances_Å": {"M–X": 1.85}, "Bader_charges": {"M": 2.96, "X": -0.75}, "gap_at_Γ_eV": {"r²SCAN+rVV10": 4.08, "PBE0-D3(BJ)": 5.67}}, "before the top": {"distances_Å": {"M–X": 1.85, "M–Y": 5.66, "Y–H": 0.74, "X–H": 4.24}, "Bader_charges": {"M": 2.96, "X": -0.77, "Y": -0.01, "H": 0.0}, "Y's_neighbours_Å": "H 0.74", "gap_at_Γ_eV": {"r²SCAN+rVV10": 4.09, "PBE0-D3(BJ)": 5.67}}, "top": {"distances_Å": {"M–X": 2.18, "M–Y": 1.69, "Y–H": 1.08, "X–H": 1.37}, "Bader_charges": {"M": 2.99, "X": -0.45, "Y": -0.5, "H": 0.11}, "other_bonds_changed": {"made": {"Si(M)–H(H)": 1}}, "gap_at_Γ_eV": {"r²SCAN+rVV10": 3.89, "PBE0-D3(BJ)": 5.43}}, "products": {"distances_Å": {"M–Y": 1.49}, "Bader_charges": {"M": 2.92, "Y": -0.68}, "Y's_neighbours_Å": "Si 1.49", "gap_at_Γ_eV": {"r²SCAN+rVV10": 4.07, "PBE0-D3(BJ)": 5.66}}, "atoms_about_M_at_the_top_Å": "Si(M) 0.00 0.00 0.00; H(H) -0.22 0.44 1.57; H(Y) 0.84 0.39 1.41; N -1.27 -0.49 -1.08; N 0.91 -1.50 0.13; C 0.74 1.52 -0.76; C(X) -1.58 0.52 1.42; H -1.50 0.25 -1.74; H -2.01 1.22 0.71; H -2.16 -0.40 1.49; Si 0.07 -2.92 0.55; Si 2.43 0.92 -1.46; H -1.55 1.04 2.38; Si 1.02 2.81 0.50; H 2.14 1.48 2.08; H 0.93 0.63 3.33; N -0.50 3.36 1.17; N 2.31 2.32 1.53; H -3.57 0.62 0.02; H 3.69 0.44 0.50; H -0.96 -0.68 3.58; H -3.61 0.43 3.34", "rates": {"25 °C": {"log10_prefactor_per_s": 10.3, "log10_rate_once_there_per_s": -37.6, "log10_rate_at_1_bar_per_s": -41.9, "its_range_over_the_methods": [-43.7, -41.5], "free_energy_of_reaction_eV": -0.6}, "400 °C": {"log10_prefactor_per_s": 10.4, "log10_rate_once_there_per_s": -10.8, "log10_rate_at_1_bar_per_s": -15.0, "its_range_over_the_methods": [-15.8, -14.8], "free_energy_of_reaction_eV": -0.69}, "900 °C": {"log10_prefactor_per_s": 10.2, "log10_rate_once_there_per_s": -1.9, "log10_rate_at_1_bar_per_s": -5.9, "its_range_over_the_methods": [-6.4, -5.8], "free_energy_of_reaction_eV": -0.75}}}}, {"cell": 4, "atoms_M_and_X": [13, 83], "chosen_for": "a low top", "outcome": "The path has one saddle.", "over_the_free_gas_and_the_bare_film_eV": {"before the top": {"r²SCAN+rVV10": -0.09, "r²SCAN": 0.0, "rev-vdW-DF2": -0.11, "PBE0-D3(BJ)": -0.12}, "top": {"r²SCAN+rVV10": 2.56, "r²SCAN": 2.66, "rev-vdW-DF2": 2.5, "PBE0-D3(BJ)": 2.56}, "products": {"r²SCAN+rVV10": -0.29, "r²SCAN": -0.47, "rev-vdW-DF2": -0.28, "PBE0-D3(BJ)": -0.29}}, "barrier_eV": {"r²SCAN+rVV10": 2.65, "r²SCAN": 2.66, "rev-vdW-DF2": 2.6, "PBE0-D3(BJ)": 2.68}, "r²SCAN+rVV10": {"zero-point_energies_to_add_eV": {"before the top": 0.05, "top": 0.11, "products": 0.17}, "top's_imaginary_wavenumber_with_the_rest_of_the_film_held_per_cm": 1273, "bare_film": {"M's_neighbours_Å": "N 1.77, N 1.79, C 1.87, C 1.93", "X's_neighbours_Å": "H 1.08, H 1.10, H 1.10, Si 1.87", "angles_at_X_from_M_degrees": [109, 110, 114], "distances_Å": {"M–X": 1.87}, "Bader_charges": {"M": 2.9, "X": -0.7}, "gap_at_Γ_eV": {"r²SCAN+rVV10": 3.81, "PBE0-D3(BJ)": 5.39}}, "before the top": {"distances_Å": {"M–X": 1.87, "M–Y": 3.19, "Y–H": 0.75, "X–H": 3.36}, "Bader_charges": {"M": 2.9, "X": -0.7, "Y": 0.0, "H": -0.01}, "Y's_neighbours_Å": "H 0.75", "gap_at_Γ_eV": {"r²SCAN+rVV10": 3.85, "PBE0-D3(BJ)": 5.42}}, "top": {"distances_Å": {"M–X": 2.24, "M–Y": 1.74, "Y–H": 1.12, "X–H": 1.36}, "Bader_charges": {"M": 2.89, "X": -0.48, "Y": -0.51, "H": 0.1}, "other_bonds_changed": {"made": {"Si(M)–H(H)": 1}}, "gap_at_Γ_eV": {"r²SCAN+rVV10": 3.75, "PBE0-D3(BJ)": 5.33}}, "products": {"distances_Å": {"M–Y": 1.5}, "Bader_charges": {"M": 2.87, "Y": -0.68}, "Y's_neighbours_Å": "Si 1.50", "gap_at_Γ_eV": {"r²SCAN+rVV10": 3.8, "PBE0-D3(BJ)": 5.38}}, "atoms_about_M_at_the_top_Å": "Si(M) 0.00 0.00 0.00; H(H) -1.23 0.58 0.96; H(Y) -1.13 -0.51 1.22; N 1.18 -0.01 1.33; N 0.74 0.91 -1.40; C -0.72 -1.41 -1.09; C(X) -1.05 1.88 0.61; H 0.70 -0.29 2.18; H -0.13 2.34 0.96; H -1.37 2.33 -0.32; N 2.17 -1.33 -1.07; Si 2.41 0.39 -1.48; Si 0.82 -2.00 -1.94; Si -1.96 -0.53 -2.19; H -1.82 2.06 1.38; H -3.07 -0.61 -0.05; H 1.17 -2.11 2.25; H 0.24 1.11 3.46; H -2.40 1.89 -2.03; H -3.21 2.42 -0.21; H -0.10 3.95 -1.20", "rates": {"25 °C": {"log10_prefactor_per_s": 10.3, "log10_rate_once_there_per_s": -34.5, "log10_rate_at_1_bar_per_s": -37.6, "its_range_over_the_methods": [-39.4, -36.6], "free_energy_of_reaction_eV": -0.23}, "400 °C": {"log10_prefactor_per_s": 10.1, "log10_rate_once_there_per_s": -9.7, "log10_rate_at_1_bar_per_s": -13.1, "its_range_over_the_methods": [-13.9, -12.7], "free_energy_of_reaction_eV": -0.29}, "900 °C": {"log10_prefactor_per_s": 9.9, "log10_rate_once_there_per_s": -1.4, "log10_rate_at_1_bar_per_s": -4.8, "its_range_over_the_methods": [-5.2, -4.5], "free_energy_of_reaction_eV": -0.3}}}}, {"cell": 5, "atoms_M_and_X": [8, 85], "chosen_for": "being typical", "outcome": "The path has one saddle.", "over_the_free_gas_and_the_bare_film_eV": {"before the top": {"r²SCAN+rVV10": -0.11, "r²SCAN": -0.03, "rev-vdW-DF2": -0.15, "PBE0-D3(BJ)": -0.14}, "top": {"r²SCAN+rVV10": 2.93, "r²SCAN": 3.02, "rev-vdW-DF2": 2.89, "PBE0-D3(BJ)": 2.92}, "products": {"r²SCAN+rVV10": -0.19, "r²SCAN": -0.38, "rev-vdW-DF2": -0.19, "PBE0-D3(BJ)": -0.19}}, "barrier_eV": {"r²SCAN+rVV10": 3.04, "r²SCAN": 3.05, "rev-vdW-DF2": 3.03, "PBE0-D3(BJ)": 3.06}, "r²SCAN+rVV10": {"zero-point_energies_to_add_eV": {"before the top": 0.03, "top": 0.12, "products": 0.17}, "top's_imaginary_wavenumber_with_the_rest_of_the_film_held_per_cm": 1336, "bare_film": {"M's_neighbours_Å": "C 1.87, C 1.87, C 1.88, C 1.88", "X's_neighbours_Å": "H 1.09, H 1.10, H 1.10, Si 1.88", "angles_at_X_from_M_degrees": [107, 113, 115], "distances_Å": {"M–X": 1.88}, "Bader_charges": {"M": 2.78, "X": -0.73}, "gap_at_Γ_eV": {"r²SCAN+rVV10": 3.78, "PBE0-D3(BJ)": 5.41}}, "before the top": {"distances_Å": {"M–X": 1.88, "M–Y": 5.13, "Y–H": 0.75, "X–H": 3.98}, "Bader_charges": {"M": 2.78, "X": -0.76, "Y": -0.01, "H": 0.01}, "Y's_neighbours_Å": "H 0.75", "gap_at_Γ_eV": {"r²SCAN+rVV10": 3.78, "PBE0-D3(BJ)": 5.41}}, "top": {"distances_Å": {"M–X": 2.26, "M–Y": 1.73, "Y–H": 1.06, "X–H": 1.4}, "Bader_charges": {"M": 2.79, "X": -0.49, "Y": -0.46, "H": 0.09}, "other_bonds_changed": {"made": {"Si(M)–H(H)": 1}}, "gap_at_Γ_eV": {"r²SCAN+rVV10": 3.81, "PBE0-D3(BJ)": 5.43}}, "products": {"distances_Å": {"M–Y": 1.5}, "Bader_charges": {"M": 2.74, "Y": -0.68}, "Y's_neighbours_Å": "Si 1.50", "gap_at_Γ_eV": {"r²SCAN+rVV10": 3.76, "PBE0-D3(BJ)": 5.38}}, "atoms_about_M_at_the_top_Å": "Si(M) 0.00 0.00 0.00; H(H) -1.47 -0.69 0.29; H(Y) -1.44 -0.60 -0.76; C -0.53 1.72 -0.52; C 0.98 -0.87 -1.34; C 1.41 0.04 1.29; C(X) -1.33 -0.70 1.68; H 0.43 2.09 -0.91; H 1.78 -0.16 -1.58; H 2.31 -0.08 0.66; H 1.36 -0.85 1.92; H 1.49 -1.77 -1.00; H 0.42 -1.09 -2.25; H -1.04 0.09 2.37; H -1.20 -2.00 -1.25; H -0.94 -1.66 2.01; H -2.43 -0.76 1.69; Si -1.69 1.83 -1.99; N -1.26 -2.97 -1.55; H -3.52 0.53 -0.91; C -3.18 0.73 -1.94; H -3.08 -0.23 -2.43", "rates": {"25 °C": {"log10_prefactor_per_s": 9.3, "log10_rate_once_there_per_s": -42.1, "log10_rate_at_1_bar_per_s": -43.7, "its_range_over_the_methods": [-45.2, -43.1], "free_energy_of_reaction_eV": -0.14}, "400 °C": {"log10_prefactor_per_s": 9.3, "log10_rate_once_there_per_s": -13.4, "log10_rate_at_1_bar_per_s": -15.6, "its_range_over_the_methods": [-16.3, -15.3], "free_energy_of_reaction_eV": -0.2}, "900 °C": {"log10_prefactor_per_s": 9.2, "log10_rate_once_there_per_s": -3.9, "log10_rate_at_1_bar_per_s": -6.0, "its_range_over_the_methods": [-6.4, -5.9], "free_energy_of_reaction_eV": -0.21}}}}, {"cell": 5, "atoms_M_and_X": [19, 84], "chosen_for": "being typical", "outcome": "The path has one saddle. The barrier counts from another minimum of the molecule's, which lies 0.65 eV under the path's start.", "over_the_free_gas_and_the_bare_film_eV": {"before the top": {"r²SCAN+rVV10": -0.09, "r²SCAN": 0.0, "rev-vdW-DF2": -0.08, "PBE0-D3(BJ)": -0.13}, "top": {"r²SCAN+rVV10": 2.81, "r²SCAN": 2.9, "rev-vdW-DF2": 2.79, "PBE0-D3(BJ)": 2.8}, "products": {"r²SCAN+rVV10": -0.19, "r²SCAN": -0.38, "rev-vdW-DF2": -0.17, "PBE0-D3(BJ)": -0.2}}, "barrier_eV": {"r²SCAN+rVV10": 2.9, "r²SCAN": 2.9, "rev-vdW-DF2": 2.87, "PBE0-D3(BJ)": 2.94}, "r²SCAN+rVV10": {"zero-point_energies_to_add_eV": {"before the top": 0.07, "top": 0.11, "products": 0.17}, "top's_imaginary_wavenumber_with_the_rest_of_the_film_held_per_cm": 1376, "bare_film": {"M's_neighbours_Å": "N 1.77, N 1.80, C 1.87, C 1.92", "X's_neighbours_Å": "H 1.09, H 1.09, H 1.10, Si 1.87", "angles_at_X_from_M_degrees": [107, 111, 115], "distances_Å": {"M–X": 1.87}, "Bader_charges": {"M": 2.91, "X": -0.72}, "gap_at_Γ_eV": {"r²SCAN+rVV10": 3.78, "PBE0-D3(BJ)": 5.41}}, "before the top": {"distances_Å": {"M–X": 1.87, "M–Y": 4.3, "Y–H": 0.75, "X–H": 5.38}, "Bader_charges": {"M": 2.91, "X": -0.73, "Y": -0.02, "H": 0.01}, "Y's_neighbours_Å": "H 0.75", "gap_at_Γ_eV": {"r²SCAN+rVV10": 3.79, "PBE0-D3(BJ)": 5.41}}, "top": {"distances_Å": {"M–X": 2.25, "M–Y": 1.71, "Y–H": 1.04, "X–H": 1.44}, "Bader_charges": {"M": 2.92, "X": -0.44, "Y": -0.44, "H": 0.09}, "other_bonds_changed": {"made": {"Si(M)–H(H)": 1}}, "gap_at_Γ_eV": {"r²SCAN+rVV10": 3.74, "PBE0-D3(BJ)": 5.37}}, "products": {"distances_Å": {"M–Y": 1.48}, "Bader_charges": {"M": 2.87, "Y": -0.67}, "Y's_neighbours_Å": "Si 1.48", "gap_at_Γ_eV": {"r²SCAN+rVV10": 3.79, "PBE0-D3(BJ)": 5.41}}, "atoms_about_M_at_the_top_Å": "Si(M) 0.00 0.00 0.00; H(H) -0.52 1.06 1.12; H(Y) -1.35 0.91 0.51; N 0.39 1.09 -1.32; N -1.30 -1.16 -0.45; C 1.64 -1.05 0.26; C(X) 0.75 1.16 1.77; H 2.41 -0.42 -0.21; H 1.84 -0.99 1.32; H 1.71 1.43 1.32; H 0.89 0.44 2.58; Si 1.04 0.13 -2.66; Si -0.72 -2.31 -1.65; H 0.32 2.08 2.20; Si -2.51 -1.65 0.76; Si -0.24 2.76 -1.52; H -1.29 2.86 -0.48; N -1.96 -1.11 2.35; H -2.45 -0.35 2.80; H -2.91 2.22 1.16; H -3.79 0.83 -0.82; H -0.88 3.57 2.35", "rates": {"25 °C": {"log10_prefactor_per_s": 11.7, "log10_rate_once_there_per_s": -37.4, "log10_rate_at_1_bar_per_s": -41.3, "its_range_over_the_methods": [-42.9, -41.0], "free_energy_of_reaction_eV": -0.14}, "400 °C": {"log10_prefactor_per_s": 11.6, "log10_rate_once_there_per_s": -10.2, "log10_rate_at_1_bar_per_s": -14.4, "its_range_over_the_methods": [-15.1, -14.2], "free_energy_of_reaction_eV": -0.21}, "900 °C": {"log10_prefactor_per_s": 11.4, "log10_rate_once_there_per_s": -1.1, "log10_rate_at_1_bar_per_s": -5.2, "its_range_over_the_methods": [-5.6, -5.2], "free_energy_of_reaction_eV": -0.24}}}}], "run_times": ["r²SCAN+rVV10 relaxation of the film alone, in VASP, 5 runs (140 atoms): 214 to 271 s each on 16 vCPUs (AMD EPYC, Intel Xeon).", "a search for the reaction's paths with the learned potential PET-MAD and D3(BJ), 5 runs (142 atoms): 839 to 5,398 s each on 8 vCPUs (AMD EPYC).", "r²SCAN+rVV10 search for the saddle and its two sides, in VASP, with the learned potential PET-MAD choosing the steps, 6 runs (142 atoms): 1,646 to 3,117 s each on 16 vCPUs (AMD EPYC, Intel Xeon).", "r²SCAN+rVV10 relaxation of the products, in VASP, with the learned potential PET-MAD choosing the steps, 12 runs (137 atoms): 128 to 311 s each on 16 vCPUs (AMD EPYC, Intel Xeon).", "single points in r²SCAN+rVV10, then rev-vdW-DF2, then r²SCAN, then PBE0-D3(BJ), in VASP, 25 runs (2 to 142 atoms): 162 to 1,762 s each on 16 vCPUs (AMD EPYC, Intel Xeon).", "r²SCAN+rVV10 vibrations of the reacting atoms, by finite differences, in VASP, 24 runs (137 to 142 atoms): 457 to 2,621 s each on 16 vCPUs (AMD EPYC, Intel Xeon).", "r²SCAN+rVV10 single points with no spin, opposed spins and as a triplet, in VASP, 12 runs (137 to 142 atoms): 330 to 1,209 s each on 16 vCPUs (AMD EPYC, Intel Xeon).", "r²SCAN+rVV10 relaxation of the film once the gas is taken out, in VASP, with the learned potential PET-MAD choosing the steps, 6 runs (140 atoms): 131 to 464 s each on 16 vCPUs (AMD EPYC, Intel Xeon).", "r²SCAN+rVV10 relaxation and vibrations of the free gas, in VASP, 2 runs (2 to 5 atoms): 198 to 632 s each on 16 vCPUs (AMD EPYC, Intel Xeon)."]}